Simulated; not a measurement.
{"formula": "C2H3O3PPb", "space_group": "R-3", "property": "phonon spectrum", "method": {"name": "harmonic phonons by finite displacements in r²SCAN+rVV10", "program": "The DFT code for the forces and phonopy 4.13 for the interpolation, with our own scripts for the force constants and sums", "known_error": "In our tests of r²SCAN on insulators without moments, the highest optical frequency at Γ, without any longitudinal shift, was typically 1.3% from the measured one (91 crystals) and the entropy at 298 K 1.2% (62), with nine in ten within about 6 and 4%, but one soft polar mode was 30% too low."}, "notes": ["The force constants are from frozen waves at 4 distinct wavevectors, on a superlattice that is at least 13 Å across.", "The LO–TO splitting is from Born charges and ε∞ found by perturbation theory with r²SCAN.", "The sums over the modes are given whether or not the crystal survives to each temperature, and leave out anharmonicity and thermal expansion.", "An instability between the calculated wavevectors could be missed, as could a weak one to a uniform strain.", "The Debye temperature is that of a Debye spectrum with the same mean frequency, and can lie far from the usual one, which rests on the sound waves.", "The dispersion's lines are in the reciprocal axes of the conventional cell, and run from Γ up to the wave that doubles the primitive cell. A point with * is interpolated, which is least sure for the lowest branches, and can make a real mode imaginary. At ζ = 0 the longitudinal modes have their shift for that direction. Only the lowest and the highest modes are listed, and … stands for the rest.", "Wavevectors q are in the reciprocal axes of the conventional cell. After ≡ comes the shortest equivalent one.", "The vibrations are calculated without spin–orbit coupling, which can shift them with such heavy atoms.", "The remaining notes are on the crystal's structure and ground state.", "The gap in r²SCAN+rVV10 is typically 20 to 30% too narrow, by our tests."], "caution": "Some of these results are doubtful; see the notes after them.", "structure": {"cell": {"a": 19.703, "c": 6.841}, "sites": [["Pb", "18f", 0.0487, 0.4464, 0.3603], ["H", "18f", 0.0267, 0.0761, 0.3141], ["H", "18f", 0.0359, 0.8973, 0.8329], ["H", "18f", 0.0901, 0.8755, 0.3521], ["C", "18f", 0.0174, 0.1212, 0.2505], ["C", "18f", 0.0705, 0.1968, 0.2708], ["P", "18f", 0.0578, 0.4516, 0.8382], ["O", "18f", 0.009, 0.4045, 0.0137], ["O", "18f", 0.0159, 0.761, 0.9468], ["O", "18f", 0.0117, 0.474, 0.6973]], "relaxed_in": "r²SCAN+rVV10", "starting_structure": "a measured one from the Crystallography Open Database"}, "values": {"has_imaginary_modes": null, "highest_frequency_cm-1": 3200, "optical_frequencies_at_gamma_cm-1": [30, 38, 48, 48, 50, 50, 54, 62, 62, 62, 68, 68, 68, 68, 68, 70, 70, 70, 78, 78, 79, 88, 88, 89, 93, 93, 101, 104, 109, 120, 120, 127, 127, 128, 128, 131, 132, 138, 142, 142, 142, 149, 149, 151, 151, 172, 172, 180, 180, 181, 181, 183, 184, 208, 214, 214, 214, 282, 288, 288, 288, 290, 290, 301, 305, 305, 308, 311, 311, 386, 388, 394, 394, 394, 394, 455, 455, 461, 464, 464, 464, 484, 487, 487, 490, 491, 491, 543, 545, 545, 545, 553, 553, 633, 633, 635, 638, 638, 638, 728, 728, 731, 731, 738, 740, 963, 965, 965, 970, 970, 974, 974, 975, 975, 980, 980, 989, 1012, 1012, 1012, 1012, 1013, 1019, 1033, 1036, 1036, 1037, 1037, 1040, 1042, 1042, 1042, 1048, 1052, 1052, 1056, 1072, 1072, 1080, 1092, 1092, 1276, 1276, 1277, 1277, 1277, 1278, 1416, 1417, 1417, 1417, 1418, 1418, 1647, 1649, 1649, 1649, 1650, 1650, 3100, 3100, 3100, 3100, 3101, 3101, 3108, 3108, 3108, 3108, 3108, 3108, 3198, 3198, 3198, 3198, 3200, 3200], "frequencies_at_zone_boundary_cm-1": {"q = (0, 1/2, 1) ≡ (1/2, 1/2, 0)": [17, 20, 29, 31, 34, 46, 51, 52, 53, 55, 56, 59, 59, 60, 61, 65, 68, 71, 73, 75, 77, 77, 78, 84, 85, 87, 92, 92, 98, 100, 109, 114, 114, 118, 120, 124, 127, 132, 134, 135, 137, 142, 146, 146, 148, 150, 153, 154, 173, 178, 178, 180, 181, 186, 186, 200, 208, 210, 212, 215, 284, 286, 288, 290, 292, 292, 301, 302, 305, 308, 311, 313, 385, 386, 392, 393, 398, 399, 455, 459, 461, 464, 466, 466, 482, 484, 487, 490, 492, 493, 543, 544, 545, 548, 552, 559, 633, 634, 635, 636, 638, 640, 729, 730, 731, 735, 737, 738, 963, 965, 965, 969, 970, 974, 974, 975, 977, 980, 982, 991, 1008, 1011, 1013, 1014, 1019, 1021, 1032, 1034, 1037, 1037, 1039, 1041, 1042, 1044, 1046, 1050, 1052, 1055, 1073, 1075, 1077, 1081, 1091, 1092, 1276, 1276, 1277, 1277, 1278, 1278, 1416, 1417, 1417, 1417, 1418, 1418, 1647, 1649, 1649, 1649, 1650, 1650, 3100, 3100, 3100, 3101, 3101, 3101, 3108, 3108, 3108, 3108, 3108, 3108, 3197, 3198, 3198, 3198, 3199, 3200], "q = (1/2, 0, 1/2)": [32, 35, 36, 44, 45, 45, 52, 55, 57, 60, 60, 66, 66, 67, 68, 72, 74, 75, 77, 79, 82, 84, 88, 88, 90, 92, 93, 97, 99, 104, 113, 116, 117, 122, 124, 125, 126, 127, 133, 138, 141, 142, 156, 159, 162, 162, 163, 173, 178, 179, 190, 200, 204, 205, 213, 215, 219, 225, 227, 229, 284, 286, 287, 288, 290, 291, 298, 299, 302, 304, 311, 314, 376, 378, 380, 381, 383, 386, 452, 453, 455, 458, 459, 461, 487, 488, 490, 500, 502, 502, 542, 542, 543, 545, 548, 549, 636, 636, 637, 640, 640, 641, 730, 731, 733, 734, 736, 738, 966, 966, 967, 967, 968, 968, 977, 978, 979, 979, 982, 984, 1010, 1011, 1012, 1013, 1018, 1021, 1032, 1032, 1034, 1035, 1040, 1040, 1042, 1044, 1046, 1046, 1048, 1054, 1060, 1064, 1089, 1111, 1127, 1136, 1276, 1276, 1276, 1276, 1277, 1280, 1416, 1417, 1417, 1417, 1418, 1418, 1648, 1648, 1649, 1650, 1650, 1650, 3100, 3100, 3100, 3100, 3101, 3101, 3108, 3108, 3108, 3108, 3108, 3108, 3197, 3197, 3198, 3198, 3199, 3200], "q = (0, 0, 3/2) ≡ (0, 1, 1/2)": [36, 36, 38, 43, 46, 46, 53, 60, 61, 61, 61, 62, 62, 64, 64, 75, 75, 76, 79, 79, 82, 82, 82, 86, 88, 93, 94, 94, 99, 99, 112, 118, 118, 122, 122, 122, 126, 135, 135, 135, 135, 142, 154, 160, 160, 165, 165, 171, 171, 192, 192, 194, 202, 202, 213, 221, 221, 226, 226, 227, 286, 287, 288, 288, 291, 291, 297, 297, 302, 302, 308, 317, 376, 376, 379, 384, 385, 385, 451, 455, 455, 458, 460, 460, 484, 484, 498, 498, 499, 504, 543, 544, 544, 544, 547, 547, 637, 637, 638, 638, 638, 642, 733, 733, 733, 734, 734, 736, 966, 966, 967, 967, 967, 969, 976, 976, 978, 978, 984, 986, 1011, 1011, 1012, 1012, 1018, 1022, 1032, 1032, 1034, 1034, 1034, 1041, 1041, 1043, 1046, 1046, 1050, 1054, 1067, 1082, 1090, 1090, 1131, 1131, 1275, 1275, 1277, 1278, 1278, 1279, 1416, 1417, 1417, 1417, 1418, 1418, 1648, 1648, 1649, 1649, 1650, 1650, 3100, 3100, 3100, 3100, 3101, 3101, 3108, 3108, 3108, 3108, 3108, 3108, 3197, 3197, 3198, 3198, 3199, 3200]}, "dispersion_cm-1": {"(ζ, 0, 0)": {"ζ = 0": [0, 0, 0, 30, 38, 48, 48, 50, 50, 54, 62, 62, 62, 68, 68, 68, 68, 69, 70, 70, 77, "…", 3198, 3198, 3198, 3198, 3199, 3200], "ζ = 3/4*": [20, 22, 26, 31, 32, 46, 50, 52, 53, 54, 56, 58, 60, 61, 63, "…", 3197, 3198, 3198, 3199, 3200], "ζ = 3/2": [17, 20, 29, 31, 34, 46, 51, 52, 53, 55, 56, 59, 59, 60, 61, "…", 3197, 3198, 3198, 3199, 3200]}, "(ζ, ζ, 0)": {"ζ = 0": [0, 0, 0, 30, 38, 48, 48, 50, 50, 54, 62, 62, 62, 68, 68, 68, 68, 69, 70, 70, 77, "…", 3198, 3198, 3198, 3198, 3199, 3200], "ζ = 1/3*": [15, 15, 25, 31, 34, 47, 50, 51, 52, 54, 56, 59, 61, 61, 64, "…", 3198, 3198, 3198, 3199, 3200], "ζ = 1/2": [17, 20, 29, 31, 34, 46, 51, 52, 53, 55, 56, 59, 59, 60, 61, "…", 3197, 3198, 3198, 3199, 3200]}, "(0, 0, ζ)": {"ζ = 0": [0, 0, 0, 30, 38, 48, 48, 50, 50, 54, 62, 62, 63, 68, 68, 68, 68, 69, 70, 70, 70, 78, 78, 79, "…", 3108, 3198, 3198, 3198, 3198, 3200, 3200], "ζ = 3/4*": [29, 29, 29, 46, 48, 48, 52, 52, 52, 56, 57, 57, 64, 66, 66, 73, 73, 74, 78, 78, 80, 82, 82, "…", 3108, 3197, 3197, 3198, 3198, 3199, 3200], "ζ = 3/2": [36, 36, 38, 43, 46, 46, 53, 60, 61, 61, 61, 62, 62, 64, 64, 75, 75, 76, 79, 79, 82, 82, 82, 86, "…", 3108, 3197, 3197, 3198, 3198, 3199, 3200]}}, "density_of_states": {"bin_width_cm-1": 200, "percent_of_modes": [30, 13, 10, 7, 7, 13, 3, 3, 3, 0, 0, 0, 0, 0, 0, 10]}, "mean_frequency_cm-1": 829, "mean_frequency_by_element_cm-1": {"Pb": 81, "H": 1584, "C": 727, "P": 604, "O": 466}, "debye_temperature_of_the_mean_frequency_K": 1591, "widest_gap_cm-1": 1450, "branch_groups": [{"branches": 60, "range_cm-1": [0, 230], "kinetic_energy_percent": {"O": 32, "Pb": 29, "C": 23}}, {"branches": 12, "range_cm-1": [282, 317], "kinetic_energy_percent": {"O": 50, "H": 22, "C": 17}}, {"branches": 6, "range_cm-1": [376, 400], "kinetic_energy_percent": {"O": 68, "C": 22}}, {"branches": 6, "range_cm-1": [451, 467], "kinetic_energy_percent": {"O": 69, "P": 15}}, {"branches": 6, "range_cm-1": [482, 507], "kinetic_energy_percent": {"O": 65, "C": 14, "P": 12}}, {"branches": 6, "range_cm-1": [542, 560], "kinetic_energy_percent": {"O": 54, "P": 25, "C": 14}}, {"branches": 6, "range_cm-1": [633, 642], "kinetic_energy_percent": {"H": 45, "C": 34, "O": 13}}, {"branches": 6, "range_cm-1": [728, 742], "kinetic_energy_percent": {"C": 35, "P": 34, "H": 16, "O": 15}}, {"branches": 12, "range_cm-1": [963, 991], "kinetic_energy_percent": {"O": 41, "H": 37, "C": 14}}, {"branches": 6, "range_cm-1": [1008, 1022], "kinetic_energy_percent": {"H": 63, "O": 18, "C": 12}}, {"branches": 18, "range_cm-1": [1032, 1144], "kinetic_energy_percent": {"H": 37, "O": 33, "P": 27}}, {"branches": 6, "range_cm-1": [1275, 1280], "kinetic_energy_percent": {"H": 72, "C": 27}}, {"branches": 6, "range_cm-1": [1416, 1419], "kinetic_energy_percent": {"H": 84, "C": 16}}, {"branches": 6, "range_cm-1": [1647, 1650], "kinetic_energy_percent": {"C": 86, "H": 13}}, {"branches": 6, "range_cm-1": [3100, 3101], "kinetic_energy_percent": {"H": 94}}, {"branches": 6, "range_cm-1": [3108, 3108], "kinetic_energy_percent": {"H": 93}}, {"branches": 6, "range_cm-1": [3197, 3200], "kinetic_energy_percent": {"H": 89, "C": 11}}], "zero_point_energy_meV_per_atom": 154.2, "vibrational_free_energy_meV_per_atom": {"50 K": 154, "100 K": 151, "200 K": 141, "298 K": 126, "600 K": 52, "1000 K": -89}, "vibrational_entropy_J_per_K_mol_atoms": {"50 K": 2.6, "100 K": 6.5, "200 K": 12.7, "298 K": 17.5, "600 K": 28.7, "1000 K": 38.8}, "isochoric_heat_capacity_J_per_K_mol_atoms": {"50 K": 4.1, "100 K": 7.2, "200 K": 10.8, "298 K": 13.4, "600 K": 18.3, "1000 K": 21.2}, "isochoric_specific_heat_at_298_K_J_per_g_K": 0.428, "mean_on_site_force_constant_N_per_m": {"Pb": 120, "H": 220, "C": 767, "P": 928, "O": 311}, "rms_displacement_along_one_axis_at_298_K_Å": null, "rms_displacement_along_one_axis_at_0_K_Å": null, "rms_displacement_by_axis_at_298_K_Å": null}, "ground_state": {"method": "r²SCAN+rVV10", "program": "dft", "energy_above_hull_meV_per_atom": 142, "magnetic_order": "none"}, "notes_on_the_results": {"notes": ["The optical frequencies at Γ are without the shift of the longitudinal modes, which takes none above the highest.", "The zone's boundary is listed only where a wave doubles the cell. The softest mode there has 66% of its kinetic energy on Pb and 16% on O, and moves the atoms mostly perpendicular to c.", "A mode at Γ or on the zone's boundary is too soft, beside the calculation's noise, to be sure of its frequency or that it's real, so the displacements are unsettled and may be far off, and the sums at 50 to 200 K are less sure than the rest."]}, "run_times": {"this_property": ["r²SCAN+rVV10 single point, 272 runs: from 9 s (60 atoms, 16 k-points) to 99 s (120 atoms, 8 k-points) on 16 vCPUs, summing to 3.0 h.", "r²SCAN DFPT permittivity and Born charges with their ground state (60 atoms, 16 k-points, further k-points of its own for the field's response): 18 s on 16 vCPUs (AMD EPYC).", "phonopy, phonon spectrum and thermal properties from given force constants (60 atoms): 2.1 min on 4 vCPUs (Intel Xeon).", "phonopy, phonon density of states from given force constants (60 atoms): 38 s on 4 vCPUs (Intel Xeon).", "phonopy, phonon dispersion from given force constants (60 atoms): 6 s on 4 vCPUs (Intel Xeon).", "Together these used 49 vCPU-hours."]}}